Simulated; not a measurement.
{"formula": "LaBi3S6", "space_group": "P2_1/m", "property": "vacancy", "of": {"defect": "La vacancy", "ends_as": "Bi on La's site, 4.3 Å from a vacancy of Bi", "charge": 0}, "method": {"name": "r²SCAN+rVV10 supercell, relaxed in a fixed cell", "program": "dft", "known_error": "In 25 pure metals the vacancy's energy was 0.3 eV from the measured one on average and up to 1.1 eV off, and five vacancies other than O's in compounds with a gap were 0.2 to 1.1 eV too low; no alloy or metallic compound was checked, and of magnetic compounds only two oxides, whose O vacancies were 0.3 and 0.9 eV too high."}, "notes": ["It is in a supercell of 60 atoms that repeats every 11.5 Å.", "In the compound the chemical potential of La is at most its element's, and wherever it is lower, the vacancy costs less by as much.", "This functional tends to spread holes that may really be localised, with a distortion and a deep level, and no starting structure was made to localise a single one.", "Only the neutral defect was calculated, though in a crystal with a gap a charged one may cost less.", "The values leave out spin–orbit coupling.", "The remaining notes are on the crystal's structure and ground state.", "Without spin–orbit coupling, the gap in r²SCAN+rVV10 of a compound of Pb, Bi or Po can be far wider than the real one, as it is in PbTe and Bi₂Te₃.", "With spin–orbit coupling a gap in r²SCAN+rVV10 is usually too narrow, so it needn't be nearer the real one than the gap without."], "caution": "Some of these results are doubtful; see the notes after them.", "values": {"formation_energy_with_its_atom_put_in_its_element_eV": 8.29, "the_same_with_no_atom_moved_eV": 10.09, "element_as": "double hcp La (space group P6_3/mmc)", "change_of_net_moment_muB": null}, "structure": {"cell": {"a": 11.668, "b": 4.03, "c": 11.524, "beta": 106.64}, "sites": [["La", "2e", 0.1902, 0.25, 0.0418], ["Bi", "2e", 0.3346, 0.25, 0.4365], ["Bi", "2e", 0.5932, 0.25, 0.1546], ["Bi", "2e", 0.9818, 0.25, 0.6888], ["S", "2e", 0.1168, 0.25, 0.4721], ["S", "2e", 0.2521, 0.25, 0.8032], ["S", "2e", 0.5823, 0.25, 0.4063], ["S", "2e", 0.6097, 0.25, 0.9276], ["S", "2e", 0.7804, 0.25, 0.7535], ["S", "2e", 0.9628, 0.25, 0.1131]], "relaxed_in": "r²SCAN+rVV10", "starting_structure": "a calculated one from the Open Quantum Materials Database"}, "ground_state": {"method": "r²SCAN+rVV10", "program": "dft", "energy_above_hull_meV_per_atom": 3, "magnetic_order": "none"}, "notes_on_the_results": {"notes": ["In the unrelaxed cell, electrons or holes crowd the bands, for which our own rough estimate has taken 0.18 eV off. Without such corrections, relaxing gains 1.91 eV.", "Relaxing moves the nearest atoms: 8 S by between 0.04 Å inwards and 0.30 Å outwards. That counts only the distance from the site, and the whole move is up to 0.86 Å. One Bi atom moves into the empty site and leaves its own, so the defect is an antisite, 4.3 Å from a vacancy of Bi. The distances that shorten by 0.4 Å or more, to under 3.6 Å, are 1 S–S from 3.66 to 2.06 Å, 1 Bi–S from 4.47 to 2.68 Å, 1 Bi–S from 6.02 to 2.68 Å, 1 Bi–S from 4.84 to 3.09 Å, 1 Bi–S from 7.04 to 3.24 Å and 1 Bi–S from 5.65 to 3.58 Å.", "It has no moment in this cell, where both spins share an odd number of electrons equally, though a lone vacancy would have at least one unpaired. The crystal's gap in r²SCAN+rVV10 is 1.64 eV, and the vacancy leaves 1.0 holes in the valence band or near it. Electrons or holes crowd the band of so small a cell, and an estimate of that, 0.04 eV, has been taken off the energy.", "A learned potential (PET-OMat) gave DFT its first guess. It also pushed the atoms around this vacancy to look for other minima, and the lowest that it reached in that way led DFT to a higher form. Eight further starting structures for DFT had a new bond between two of the vacancy's anions, or one anion moved into the empty site. Those gave no clearly lower form. The potential also relaxed nearby atoms of other elements into the empty site. Only its lowest result was a further starting structure for DFT, with one Bi moved in from 4.3 Å away. That led to the lowest form, in which that Bi ends 0.6 Å from the site. A form with the site still empty could persist behind a barrier, which wasn't calculated. Such a search can miss a still lower form. Also relaxed: the same site from a pushed guess, 0.33 eV higher (its largest move is S's 1.00 Å and its shortest new contact is S–S at 2.09 Å); the same site from a starting structure with an anion in the empty site, 0.53 eV higher (its largest move is S's 2.03 Å and its shortest new contact is S–S at 2.04 Å); the same site from a starting structure with an anion in the empty site, 0.59 eV higher (its largest move is S's 1.13 Å and its shortest new contact is S–S at 2.09 Å); the same site from a starting structure with bonded anions, 0.65 eV higher; the same site from a starting structure with bonded anions, 0.81 eV higher; the same site from its first guess, 1.08 eV higher. Part of that comparison is only on the relaxation's coarser k-points."]}, "run_times": {"this_property": ["The learned potential PET-OMat, relaxations of a supercell with a vacancy (59 atoms, 1 defect position): 58 s on 16 vCPUs (AMD EPYC).", "r²SCAN+rVV10 relaxation in a fixed cell, 13 runs (59 atoms, 4 k-points): from 26 s (7 steps) to 69 s (17 steps) on 16 vCPUs (AMD EPYC), summing to 10 min.", "r²SCAN+rVV10 single point, 23 runs: from 7 s (20 atoms, 36 k-points) to 41 s (59 atoms, 4 k-points, spin-polarised) on 16 vCPUs (AMD EPYC), summing to 12 min.", "r²SCAN+rVV10 single point (20 atoms, 12 k-points): 13 s on 4 vCPUs (AMD EPYC).", "r²SCAN+rVV10 relaxation in a fixed cell, 2 runs (4 k-points): 3.3 min (60 atoms, 7 steps) and 9.5 min (59 atoms, 6 steps) on 4 vCPUs (Intel Xeon).", "r²SCAN+rVV10 single point, 6 runs: from 1.8 min (59 atoms, 12 k-points) to 6.8 min (59 atoms, 4 k-points, spin-polarised) on 4 vCPUs (Intel Xeon), summing to 22 min.", "Together these used 8.5 vCPU-hours.", "Its runs, timed or not, include those on the perfect crystal, but not any shared ones behind its element's energy.", "Besides those, the learned potential PET-OMat, relaxations with an atom of another element moved into the empty site: 5 min on 16 vCPUs (Intel Xeon), for 64 vacancies at once."]}}